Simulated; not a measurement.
{"formula": "Sr3HfV2O9", "space_group": "C2", "property": "piezoelectric response", "method": {"name": "r²SCAN+U (U = 1 eV on V), from the Berry phases and stresses of strained cells, the Born charges and the vibrations at Γ, at 0 K, with those charges from Berry phases, and with the electronic permittivity in HSE06, in its magnetic order", "program": "dft", "known_error": "In our tests of r²SCAN on three crystals like wurtzite, d₃₃ was 2 to 20% from the measured one, and a soft crystal's coefficients, or those whose electrons' and atoms' parts largely cancel, can be much further off; none of those tests was on a magnet."}, "notes": ["Perturbation theory here doesn't take r²SCAN with spin, so the electronic permittivity, on which k² and g rest in part, is HSE06's. In our tests HSE06's electronic permittivity was 5% below the measured one in MnO, and 7 to 25% below PBEsol+U's in four oxides.", "The coefficients are the independent ones of one domain, in Voigt's notation, with x along a and y in the plane of a and b. e is for a held strain, and d for a free crystal. Both change sign in the inverted crystal.", "The values leave out spin–orbit coupling.", "The remaining notes are on the crystal's structure and ground state.", "r²SCAN+U can choose the wrong magnetic order, or give one to a crystal that really has none.", "A U can give moments to a compound with one d electron that really has none, as it does the metal SrVO₃, and VO₂, whose ions really pair.", "With a U, an order of the d orbitals can distort a crystal far more than it really does."], "structure": {"cell": {"a": 9.714, "b": 5.549, "c": 6.838, "beta": 90.98}, "sites": [["Sr", "2a", 0, 0, 0], ["Sr", "4c", 0.1658, 0.5008, 0.3278], ["Hf", "2b", 0, 0.0014, 0.5], ["V", "4c", 0.1664, 0.5032, 0.8401], ["O", "2a", 0, 0.4882, 0], ["O", "4c", 0.0863, 0.7483, 0.6791], ["O", "4c", 0.0892, 0.2658, 0.6732], ["O", "4c", 0.1697, 0.0034, 0.3262], ["O", "4c", 0.2499, 0.718, 0.0044]], "relaxed_in": "r²SCAN+U (U = 1 eV on V)", "starting_structure": "a calculated one from the Alexandria database"}, "values": {"largest_longitudinal_e_C_per_m2": 2.58, "largest_longitudinal_d_pC_per_N": 9.8, "largest_shear_d_pC_per_N": 18.9, "size_of_hydrostatic_d_pC_per_N": 6.3, "largest_longitudinal_g_mV_m_per_N": 19.1, "largest_thickness_coupling_k2_percent": 4.1, "largest_shear_thickness_coupling_k2_percent": 7.2, "largest_clamped_film_e31f_C_per_m2": 1.67, "largest_harvesting_figure_GPa": 5.3, "e_C_per_m2": {"e14": 1.36, "e16": 0.88, "e21": 0.84, "e22": 1.55, "e23": 0.88, "e25": 0.73, "e34": 1.2, "e36": 0.68}, "d_pC_per_N": {"d14": 12.6, "d16": 7.8, "d21": 1.2, "d22": 4.1, "d23": 1.0, "d25": 6.5, "d34": 11.1, "d36": 5.9}, "elastic_constants_GPa": {"C11": 303, "C12": 95.5, "C13": 100, "C22": 307, "C23": 104, "C33": 300, "C44": 103, "C55": 105, "C66": 100, "C15": -2.6, "C25": 11.9, "C35": 4.8, "C46": 8.2}}, "ground_state": {"method": "r²SCAN+U", "program": "dft", "energy_above_hull_meV_per_atom": 19, "magnetic_order": "antiferromagnetic"}, "notes_on_the_results": {"notes": ["The longitudinal e is largest in size along (x, y, z) = (0.49, 0.68, 0.55), at +2.58 C/m². Of that, −0.15 comes from the electrons with the atoms held, and +2.73 from the atoms' shifts.", "A plate's most nearly longitudinal thickness vibration has a coupling k² of up to 4.1%, with the plate's normal along (x, y, z) = (0.48, 0.68, 0.55). Along it, the static permittivity with the cell held is 54.7, and the stiffness against stretching is 320 GPa. A shear thickness vibration's k² is up to 7.2%, with the normal along (x, y, z) = (0.63, 0.00, 0.78). Its motion is along (x, y, z) = (0.00, 1.00, 0.00), with an e of 2.07 C/m² in size and a stiffness at zero field of 110 GPa. The static permittivity along that normal is 57.2.", "In a film that its substrate holds in the plane, the transverse coefficient e₃₁,f, which is the charge on its faces for a stretch in the plane, is up to 1.67 C/m² in size, with the film's normal along (x, y, z) = (0.76, 0.46, 0.46). With that normal, e₃₁,f is −1.67 C/m² for a stretch along (x, y, z) = (−0.09, 0.78, −0.63), against −0.11 for one across that. Of the −1.67, +0.12 comes from the electrons with the atoms held, and −1.79 from the atoms' shifts, to which the vibration at 94 cm⁻¹ (79% O and 17% Sr, by kinetic energy) gives −1.05. The harvesting figure e₃₁,f²/ε is up to 5.3 GPa, with the normal along (x, y, z) = (0.77, 0.46, 0.44), where the film's relative permittivity is 59.0.", "In size, the largest longitudinal d is 9.8 pC/N, along (x, y, z) = (0.51, 0.64, 0.58). The largest voltage coefficient g of a plate with electrodes on its faces, which is d over the free crystal's permittivity, both along its normal, is 19.1 mV m/N, along (x, y, z) = (0.47, 0.66, 0.58). The largest shear coefficient of any cut is 18.9 pC/N in size, with the field along (x, y, z) = (0.64, 0.00, 0.77), and the shear in a plane that contains the field. The hydrostatic coefficient, which is the polarisation that an equal pressure on all sides gives, is 6.3 pC/N in size. For a field along the polar axis, in whichever sense gives the larger result, the least of the three principal strain coefficients is −2.1 pC/N.", "A comparison in PBEsol, with a U of 2.4 eV on V, on the crystal relaxed again, gave no result. Under a small strain the magnetic atoms' orbitals changed their filling, so the response couldn't be followed. That relaxation, and any run in PBEsol with phonons or Berry phases, count in this record's times, but not in its values.", "The remaining notes are on the crystal's structure and ground state.", "The crystal's relaxation began in space group P-3m1 with 15 atoms in the primitive cell, and didn't keep that symmetry."]}, "run_times": {"this_property": ["r²SCAN+U finite-difference Γ-point phonons with their ground state (30 atoms, 72 k-points, spin-polarised): 1.9 h on 16 vCPUs (Intel Xeon).", "r²SCAN+U single point with Berry-phase polarisation, 55 runs (30 atoms, spin-polarised): from 75 s (168 k-points) to 7.4 min (280 k-points) on 16 vCPUs, summing to 2.4 h.", "HSE06 single point (30 atoms, 24 k-points, spin-polarised): 11 min on 16 vCPUs (AMD EPYC).", "HSE06 DFPT permittivity and Born charges with their ground state (30 atoms, 24 k-points, further k-points of its own for the field's response, spin-polarised): 28 min on 32 vCPUs (Intel Xeon).", "PBEsol+U single point, 2 runs (30 atoms, 24 k-points, spin-polarised): 60 to 63 s each on 4 vCPUs (Intel Xeon).", "PBEsol+U single point, 2 runs (30 atoms, spin-polarised): 48 s (128 k-points) and 68 s (120 k-points) on 16 vCPUs.", "PBEsol+U search for the lowest filling of the orbitals (30 atoms, 8 k-points, spin-polarised, light settings): 2.8 min on 4 vCPUs (Intel Xeon).", "PBEsol+U relaxation (30 atoms, 48 k-points, spin-polarised, 7 steps): 35 s on 16 vCPUs (AMD EPYC).", "PBEsol+U single point with band energies, 3 runs (30 atoms, 120 k-points, spin-polarised): from 86 s (bands at 21 k-points) to 3.5 min (bands at 121 k-points) on 16 vCPUs (Intel Xeon), summing to 6.4 min.", "PBEsol+U DFPT Γ-point phonons, permittivity and Born charges with their ground state (30 atoms, 120 k-points, further k-points of its own for the field's response, spin-polarised): 27 min on 16 vCPUs (AMD EPYC).", "PBEsol+U single point with Berry-phase polarisation, 9 runs (30 atoms, 280 k-points, spin-polarised): 74 s to 2.1 min each on 16 vCPUs (AMD EPYC), summing to 16 min.", "Together these used 100 vCPU-hours."]}}